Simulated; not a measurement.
{"formula": "RuPd2Pt2", "space_group": "R-3m", "property": "magnetic ground state among collinear orders", "method": {"name": "r²SCAN", "program": "dft", "known_error": "On metals with no moment on V to Ni or in an f shell in our tests, it told rightly whether a magnet has a net moment or is an antiferromagnet in 4 of 7, gave moments to 7 of 18 that have no magnetic order, and made weak magnets' moments several times too large. Its competing phases and elements may have used any of our builds. Put on one zero, their energies agreed within 0.13 meV per atom in nine of ten, but about one magnetic run in fifty ended in another state."}, "notes": ["The values leave out spin–orbit coupling."], "structure": {"cell": {"a": 2.753, "c": 33.761}, "sites": [["Ru", "3a", 0, 0, 0], ["Pd", "6c", 0, 0, 0.1331], ["Pt", "6c", 0, 0, 0.3976]], "relaxed_in": "r²SCAN", "starting_structure": "a calculated one from the Alexandria database"}, "values": {"magnetic_order": "none", "kind_of_order_is_decided_in_this_method": true, "net_moment_μB_per_formula_unit": 0.0}, "ground_state": {"method": "r²SCAN", "program": "dft", "energy_above_hull_meV_per_atom": 52}, "notes_on_the_results": {"notes": ["No lower state came from starting with parallel or opposed spins."]}}